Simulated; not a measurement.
{"material": "amorphous Be₀.₈La₀.₂O₁.₁ on GaN", "family": "amorphous insulators on GaN and silicon carbide", "design": {"channel": "GaN", "host": "Be", "guest": "La", "share": 0.2, "nitrogen": 0}, "what": "one periodic stack of amorphous Be₀.₈La₀.₂O₁.₁ and GaN(0001), with two interfaces", "formula": "Be56Ga120La14H18N120O86", "method": "Quenched from the melt with the learned potential PET-MAD, and partly relaxed in r²SCAN with the channel's inner planes held. The barriers use this stack's line-up, HSE06 edges for the channel, and dielectric-dependent PBE0 edges for the vibrating glass. The channel is two mirrored halves, whose backs are capped with hydrogen and face each other across a gap.", "check_against_measurements": {"summary": "Barriers for holes were compared with 18 photoemission values from three groups, mostly of simple oxides on GaN. A change of insulator within one group's values was 0.63 eV off, against 1.03 eV for predicting no change, but among the metal oxides alone it was hardly better than predicting no change. Barriers for electrons failed the same check (1.6 eV off, no better than no change), and oxynitrides, the interface's own dipole and the other properties are unchecked.", "properties": {"barrier for holes": {"bar": "missed, with an error in a change of 0.63 eV, where 0.5 was allowed and predicting no change gives 1.03", "least_change_taken_as_resolved": "0.65 eV"}}, "failed": {"barrier for electrons": "an error in a change of 1.63 eV, against a bar of 0.50 and 1.60 for predicting no change"}}, "known_limit": "Against 12 measured cases on GaN and SiC, ten of this method's conduction edges were within about 0.8 eV, as often high as low. MgO's was about 3 eV too low, and that of an oxide of Al and Ti 1.5 eV too high. So a change in the barrier for electrons between insulators was no better than predicting none.", "caveats": ["By our own rule, a cell is partly crystallised if its cations' strongest Bragg peak is over half a perfect crystal's. Glassy ones have 0.15 to 0.4 of it, and some lie between.", "The hybrid's gaps of these glasses can miss those of real films by about 2 eV either way. Silica's is 9.9 eV against a measured 8.9 (Afanas'ev and Stesmans, 2000), and MgO's barriers on GaN are 2.3 eV for holes and 0.1 for electrons, against a measured 1.2 and 2.8 (Supardan and colleagues, 2019)."], "quench_ps": 14.7, "partly_crystallised": false, "strongest_bragg_peak_of_the_cations": 0.141, "barriers_ev": {"electrons": 2.155, "holes": 1.742}, "r2scan_gap_at_one_k_point_ev": 2.156, "largest_force_left_ev_angstrom": 0.093, "structure_from_learned_potential": {"lattice_angstrom": [[9.567, 5.524, 0.0], [-9.567, 5.524, 0.0], [0.0, 0.0, 46.486]], "sites_fractional": [["Ga", 0.9949, 0.4943, 0.6021], ["Ga", 0.1634, 0.8312, 0.6035], ["Ga", 0.9967, 0.9952, 0.6007], ["Ga", 0.165, 0.3248, 0.6039], ["Ga", 0.3284, 0.6665, 0.6044], ["Ga", 0.335, 0.1662, 0.6042], ["Ga", 0.4967, 0.4987, 0.6041], ["Ga", 0.6679, 0.8336, 0.6031], ["Ga", 0.4997, 0.9939, 0.6023], ["Ga", 0.6596, 0.322, 0.6045], ["Ga", 0.8339, 0.6619, 0.6035], ["Ga", 0.8304, 0.1648, 0.6004], ["N", 0.1608, 0.6636, 0.5898], ["N", 0.332, 0.9976, 0.5906], ["N", 0.167, 0.1605, 0.5891], ["N", 0.3281, 0.4981, 0.5908], ["N", 0.4984, 0.8263, 0.5892], ["N", 0.4994, 0.3332, 0.59], ["N", 0.6664, 0.6637, 0.591], ["N", 0.833, 0.999, 0.5884], ["N", 0.6629, 0.1625, 0.5878], ["N", 0.8252, 0.4912, 0.5899], ["N", 0.9977, 0.8294, 0.5889], ["N", 0.0029, 0.331, 0.5894], ["Ga", 0.1664, 0.6665, 0.5478], ["Ga", 0.3332, 0.0001, 0.5481], ["Ga", 0.1674, 0.1663, 0.5474], ["Ga", 0.3326, 0.5001, 0.5484], ["Ga", 0.4998, 0.8323, 0.5476], ["Ga", 0.5003, 0.3334, 0.5481], ["Ga", 0.6666, 0.666, 0.5482], ["Ga", 0.8329, 0.9997, 0.5468], ["Ga", 0.6658, 0.1667, 0.5469], ["Ga", 0.8315, 0.4983, 0.5479], ["Ga", 1.0, 0.8325, 0.5472], ["Ga", 0.0012, 0.3333, 0.5474], ["N", 0.0, 0.5, 0.5339], ["N", 0.1667, 0.8333, 0.5339], ["N", 0.0, 0.0, 0.5339], ["N", 0.1667, 0.3333, 0.5339], ["N", 0.3333, 0.6667, 0.5339], ["N", 0.3333, 0.1667, 0.5339], ["N", 0.5, 0.5, 0.5339], ["N", 0.6667, 0.8333, 0.5339], ["N", 0.5, 0.0, 0.5339], ["N", 0.6667, 0.3333, 0.5339], ["N", 0.8333, 0.6667, 0.5339], ["N", 0.8333, 0.1667, 0.5339], ["Ga", 0.0, 0.5, 0.4918], ["Ga", 0.1667, 0.8333, 0.4918], ["Ga", 0.0, 0.0, 0.4918], ["Ga", 0.1667, 0.3333, 0.4918], ["Ga", 0.3333, 0.6667, 0.4918], ["Ga", 0.3333, 0.1667, 0.4918], ["Ga", 0.5, 0.5, 0.4918], ["Ga", 0.6667, 0.8333, 0.4918], ["Ga", 0.5, 0.0, 0.4918], ["Ga", 0.6667, 0.3333, 0.4918], ["Ga", 0.8333, 0.6667, 0.4918], ["Ga", 0.8333, 0.1667, 0.4918], ["N", 0.1667, 0.6667, 0.4781], ["N", 0.3333, 1.0, 0.4781], ["N", 0.1667, 0.1667, 0.4781], ["N", 0.3333, 0.5, 0.4781], ["N", 0.5, 0.8333, 0.4781], ["N", 0.5, 0.3333, 0.4781], ["N", 0.6667, 0.6667, 0.4781], ["N", 0.8333, 1.0, 0.4781], ["N", 0.6667, 0.1667, 0.4781], ["N", 0.8333, 0.5, 0.4781], ["N", 0.0, 0.8333, 0.4781], ["N", 1.0, 0.3333, 0.4781], ["Ga", 0.1667, 0.6667, 0.436], ["Ga", 0.3333, 1.0, 0.436], ["Ga", 0.1667, 0.1667, 0.436], ["Ga", 0.3333, 0.5, 0.436], ["Ga", 0.5, 0.8333, 0.436], ["Ga", 0.5, 0.3333, 0.436], ["Ga", 0.6667, 0.6667, 0.436], ["Ga", 0.8333, 1.0, 0.436], ["Ga", 0.6667, 0.1667, 0.436], ["Ga", 0.8333, 0.5, 0.436], ["Ga", 0.0, 0.8333, 0.436], ["Ga", 1.0, 0.3333, 0.436], ["N", 0.0, 0.5, 0.4222], ["N", 0.1667, 0.8333, 0.4222], ["N", 0.0, 0.0, 0.4222], ["N", 0.1667, 0.3333, 0.4222], ["N", 0.3333, 0.6667, 0.4222], ["N", 0.3333, 0.1667, 0.4222], ["N", 0.5, 0.5, 0.4222], ["N", 0.6667, 0.8333, 0.4222], ["N", 0.5, 0.0, 0.4222], ["N", 0.6667, 0.3333, 0.4222], ["N", 0.8333, 0.6667, 0.4222], ["N", 0.8333, 0.1667, 0.4222], ["Ga", 0.0, 0.5, 0.3801], ["Ga", 0.1667, 0.8333, 0.3801], ["Ga", 0.0, 0.0, 0.3801], ["Ga", 0.1667, 0.3333, 0.3801], ["Ga", 0.3333, 0.6667, 0.3801], ["Ga", 0.3333, 0.1667, 0.3801], ["Ga", 0.5, 0.5, 0.3801], ["Ga", 0.6667, 0.8333, 0.3801], ["Ga", 0.5, 0.0, 0.3801], ["Ga", 0.6667, 0.3333, 0.3801], ["Ga", 0.8333, 0.6667, 0.3801], ["Ga", 0.8333, 0.1667, 0.3801], ["N", 0.1667, 0.6667, 0.3663], ["N", 0.3333, 1.0, 0.3663], ["N", 0.1667, 0.1667, 0.3663], ["N", 0.3333, 0.5, 0.3663], ["N", 0.5, 0.8333, 0.3663], ["N", 0.5, 0.3333, 0.3663], ["N", 0.6667, 0.6667, 0.3663], ["N", 0.8333, 1.0, 0.3663], ["N", 0.6667, 0.1667, 0.3663], ["N", 0.8333, 0.5, 0.3663], ["N", 0.0, 0.8333, 0.3663], ["N", 1.0, 0.3333, 0.3663], ["H", 0.3333, 1.0, 0.3444], ["H", 0.1667, 0.1667, 0.3444], ["H", 0.3333, 0.5, 0.3444], ["H", 0.5, 0.8333, 0.3444], ["H", 0.6667, 0.6667, 0.3444], ["H", 0.6667, 0.1667, 0.3444], ["H", 0.8333, 0.5, 0.3444], ["H", 0.0, 0.8333, 0.3444], ["H", 1.0, 0.3333, 0.3444], ["Ga", 0.0071, 0.5029, 0.0013], ["Ga", 0.175, 0.8358, 0.9983], ["Ga", 0.0026, 0.0015, 0.0015], ["Ga", 0.178, 0.3439, 1.0], ["Ga", 0.3497, 0.6727, 0.9984], ["Ga", 0.3269, 0.1637, 0.9988], ["Ga", 0.5085, 0.5031, 0.0011], ["Ga", 0.6736, 0.8383, 0.001], ["Ga", 0.5024, 0.0042, 0.9974], ["Ga", 0.6694, 0.338, 0.9992], ["Ga", 0.8371, 0.6691, 0.0035], ["Ga", 0.8387, 0.1739, 0.9989], ["N", 0.1783, 0.6704, 0.0124], ["N", 0.3367, 0.0033, 0.0129], ["N", 0.1675, 0.1715, 0.0137], ["N", 0.3439, 0.5071, 0.0147], ["N", 0.5075, 0.8424, 0.0133], ["N", 0.497, 0.3297, 0.0131], ["N", 0.6702, 0.6705, 0.0154], ["N", 0.8381, 0.0073, 0.0139], ["N", 0.6685, 0.1699, 0.0124], ["N", 0.8379, 0.5014, 0.0147], ["N", 0.0084, 0.8352, 0.0142], ["N", 0.0072, 0.3358, 0.0137], ["Ga", 0.169, 0.6677, 0.0551], ["Ga", 0.3341, 0.0005, 0.0551], ["Ga", 0.1674, 0.1679, 0.0557], ["Ga", 0.3347, 0.5014, 0.0561], ["Ga", 0.5005, 0.8347, 0.0553], ["Ga", 0.4993, 0.3323, 0.0554], ["Ga", 0.6664, 0.667, 0.0567], ["Ga", 0.8339, 0.0014, 0.0558], ["Ga", 0.6664, 0.1666, 0.0549], ["Ga", 0.8335, 0.4993, 0.0563], ["Ga", 0.002, 0.8338, 0.0561], ["Ga", 0.0009, 0.3331, 0.0557], ["N", 0.0, 0.5, 0.0696], ["N", 0.1667, 0.8333, 0.0696], ["N", 0.0, 0.0, 0.0696], ["N", 0.1667, 0.3333, 0.0696], ["N", 0.3333, 0.6667, 0.0696], ["N", 0.3333, 0.1667, 0.0696], ["N", 0.5, 0.5, 0.0696], ["N", 0.6667, 0.8333, 0.0696], ["N", 0.5, 0.0, 0.0696], ["N", 0.6667, 0.3333, 0.0696], ["N", 0.8333, 0.6667, 0.0696], ["N", 0.8333, 0.1667, 0.0696], ["Ga", 0.0, 0.5, 0.1117], ["Ga", 0.1667, 0.8333, 0.1117], ["Ga", 0.0, 0.0, 0.1117], ["Ga", 0.1667, 0.3333, 0.1117], ["Ga", 0.3333, 0.6667, 0.1117], ["Ga", 0.3333, 0.1667, 0.1117], ["Ga", 0.5, 0.5, 0.1117], ["Ga", 0.6667, 0.8333, 0.1117], ["Ga", 0.5, 0.0, 0.1117], ["Ga", 0.6667, 0.3333, 0.1117], ["Ga", 0.8333, 0.6667, 0.1117], ["Ga", 0.8333, 0.1667, 0.1117], ["N", 0.1667, 0.6667, 0.1255], ["N", 0.3333, 1.0, 0.1255], ["N", 0.1667, 0.1667, 0.1255], ["N", 0.3333, 0.5, 0.1255], ["N", 0.5, 0.8333, 0.1255], ["N", 0.5, 0.3333, 0.1255], ["N", 0.6667, 0.6667, 0.1255], ["N", 0.8333, 1.0, 0.1255], ["N", 0.6667, 0.1667, 0.1255], ["N", 0.8333, 0.5, 0.1255], ["N", 0.0, 0.8333, 0.1255], ["N", 1.0, 0.3333, 0.1255], ["Ga", 0.1667, 0.6667, 0.1676], ["Ga", 0.3333, 1.0, 0.1676], ["Ga", 0.1667, 0.1667, 0.1676], ["Ga", 0.3333, 0.5, 0.1676], ["Ga", 0.5, 0.8333, 0.1676], ["Ga", 0.5, 0.3333, 0.1676], ["Ga", 0.6667, 0.6667, 0.1676], ["Ga", 0.8333, 1.0, 0.1676], ["Ga", 0.6667, 0.1667, 0.1676], ["Ga", 0.8333, 0.5, 0.1676], ["Ga", 0.0, 0.8333, 0.1676], ["Ga", 1.0, 0.3333, 0.1676], ["N", 0.0, 0.5, 0.1814], ["N", 0.1667, 0.8333, 0.1814], ["N", 0.0, 0.0, 0.1814], ["N", 0.1667, 0.3333, 0.1814], ["N", 0.3333, 0.6667, 0.1814], ["N", 0.3333, 0.1667, 0.1814], ["N", 0.5, 0.5, 0.1814], ["N", 0.6667, 0.8333, 0.1814], ["N", 0.5, 0.0, 0.1814], ["N", 0.6667, 0.3333, 0.1814], ["N", 0.8333, 0.6667, 0.1814], ["N", 0.8333, 0.1667, 0.1814], ["Ga", 0.0, 0.5, 0.2235], ["Ga", 0.1667, 0.8333, 0.2235], ["Ga", 0.0, 0.0, 0.2235], ["Ga", 0.1667, 0.3333, 0.2235], ["Ga", 0.3333, 0.6667, 0.2235], ["Ga", 0.3333, 0.1667, 0.2235], ["Ga", 0.5, 0.5, 0.2235], ["Ga", 0.6667, 0.8333, 0.2235], ["Ga", 0.5, 0.0, 0.2235], ["Ga", 0.6667, 0.3333, 0.2235], ["Ga", 0.8333, 0.6667, 0.2235], ["Ga", 0.8333, 0.1667, 0.2235], ["N", 0.1667, 0.6667, 0.2373], ["N", 0.3333, 1.0, 0.2373], ["N", 0.1667, 0.1667, 0.2373], ["N", 0.3333, 0.5, 0.2373], ["N", 0.5, 0.8333, 0.2373], ["N", 0.5, 0.3333, 0.2373], ["N", 0.6667, 0.6667, 0.2373], ["N", 0.8333, 1.0, 0.2373], ["N", 0.6667, 0.1667, 0.2373], ["N", 0.8333, 0.5, 0.2373], ["N", 0.0, 0.8333, 0.2373], ["N", 1.0, 0.3333, 0.2373], ["H", 0.3333, 1.0, 0.2592], ["H", 0.1667, 0.1667, 0.2592], ["H", 0.3333, 0.5, 0.2592], ["H", 0.5, 0.8333, 0.2592], ["H", 0.6667, 0.6667, 0.2592], ["H", 0.6667, 0.1667, 0.2592], ["H", 0.8333, 0.5, 0.2592], ["H", 0.0, 0.8333, 0.2592], ["H", 1.0, 0.3333, 0.2592], ["La", 0.163, 0.1775, 0.7734], ["O", 0.8039, 0.2987, 0.7761], ["O", 0.4065, 0.7918, 0.8195], ["La", 0.2459, 0.9822, 0.7098], ["Be", 0.0248, 0.5923, 0.7962], ["Be", 0.8244, 0.2775, 0.7422], ["O", 0.9285, 0.3024, 0.6866], ["O", 0.8463, 0.1033, 0.8424], ["O", 0.8828, 0.6712, 0.6421], ["O", 0.3327, 0.9233, 0.9075], ["O", 0.0005, 0.4947, 0.962], ["O", 0.6981, 0.8577, 0.642], ["Be", 0.0195, 0.4157, 0.8959], ["Be", 0.7497, 0.4785, 0.8387], ["O", 0.4182, 0.6783, 0.9605], ["Be", 0.3365, 0.9172, 0.9419], ["Be", 0.6589, 0.1683, 0.7856], ["O", 0.8168, 0.6725, 0.9639], ["La", 0.8784, 0.7791, 0.7659], ["O", 0.1476, 0.3155, 0.7224], ["O", 0.9865, 0.9797, 0.6418], ["La", 0.5245, 0.3675, 0.7329], ["Be", 0.192, 0.1359, 0.8799], ["O", 0.2087, 0.7687, 0.8514], ["Be", 0.9817, 0.9761, 0.7003], ["La", 0.4169, 0.7825, 0.877], ["O", 0.322, 0.7061, 0.6427], ["O", 0.5735, 0.8308, 0.9129], ["O", 0.1528, 0.8309, 0.6441], ["Be", 0.3817, 0.6827, 0.7976], ["O", 0.0897, 0.3319, 0.911], ["O", 0.445, 0.7293, 0.7669], ["O", 0.0869, 0.5004, 0.7808], ["O", 0.9146, 0.4698, 0.8182], ["O", 0.7733, 0.6314, 0.8356], ["Be", 0.7908, 0.4453, 0.7766], ["Be", 0.2117, 0.4012, 0.9313], ["O", 0.4846, 0.9935, 0.957], ["O", 0.7006, 0.8469, 0.9613], ["O", 0.9632, 0.4688, 0.6415], ["O", 0.057, 0.7701, 0.8892], ["O", 0.3714, 0.9905, 0.8149], ["Be", 0.9129, 0.4263, 0.8503], ["Be", 0.6624, 0.1345, 0.6512], ["Be", 0.2405, 0.6946, 0.7149], ["O", 0.925, 0.5813, 0.7688], ["La", 0.4668, 0.1633, 0.8575], ["Be", 0.5587, 0.7853, 0.9451], ["O", 0.1289, 0.1041, 0.6875], ["O", 0.5694, 0.6551, 0.6896], ["La", 0.9871, 0.6614, 0.9333], ["La", 0.6833, 0.0879, 0.9221], ["O", 0.7093, 0.5111, 0.9155], ["Be", 0.1203, 0.684, 0.8765], ["O", 0.6035, 0.3531, 0.8265], ["O", 0.5301, 0.1763, 0.7759], ["O", 0.4096, 0.4894, 0.7431], ["O", 0.3608, 0.4864, 0.9171], ["O", 0.4946, 0.6189, 0.8588], ["Be", 0.4762, 0.5213, 0.6743], ["Be", 0.5348, 0.3039, 0.7942], ["O", 0.1429, 0.5809, 0.8934], ["O", 0.8213, 0.182, 0.6394], ["Be", 0.3999, 0.5314, 0.9508], ["O", 0.6293, 0.2674, 0.6437], ["Be", 0.8317, 0.9949, 0.7282], ["O", 0.0436, 0.2998, 0.8088], ["O", 0.8924, 0.5474, 0.6894], ["O", 0.8528, 0.1529, 0.7302], ["Be", 0.8387, 0.8356, 0.9521], ["Be", 0.9022, 0.3578, 0.947], ["O", 0.7216, 0.3046, 0.7204], ["Be", 0.2429, 0.7712, 0.6576], ["O", 0.6781, 0.7481, 0.7857], ["O", 0.2164, 0.0172, 0.8673], ["La", 0.4568, 0.3003, 0.9287], ["O", 0.1666, 0.2762, 0.6427], ["O", 0.5273, 0.9975, 0.6407], ["O", 0.9714, 0.4212, 0.7315], ["O", 0.8743, 0.0672, 0.9002], ["O", 0.8366, 0.2078, 0.9596], ["Be", 0.8767, 0.6729, 0.7001], ["O", 0.1455, 0.7509, 0.7979], ["Be", 0.4964, 0.9551, 0.8198], ["Be", 0.6884, 0.5253, 0.9514], ["Be", 0.9921, 0.2406, 0.842], ["O", 0.7632, 0.6528, 0.7219], ["La", 0.7026, 0.6807, 0.8851], ["Be", 0.6703, 0.7158, 0.7147], ["O", 0.5292, 0.5086, 0.96], ["O", 0.6416, 0.0486, 0.8038], ["O", 0.3532, 0.3829, 0.6892], ["Be", 0.9211, 0.3226, 0.6545], ["Be", 0.9325, 0.9525, 0.9029], ["O", 0.2851, 0.8038, 0.69], ["O", 0.0036, 0.3692, 0.8612], ["O", 0.9908, 0.9727, 0.9623], ["O", 0.314, 0.5277, 0.8082], ["Be", 0.8374, 0.9473, 0.6564], ["O", 0.895, 0.9029, 0.8682], ["Be", 0.0314, 0.1789, 0.9024], ["O", 0.1932, 0.8327, 0.9582], ["O", 0.6013, 0.2375, 0.9002], ["O", 0.6842, 0.8461, 0.7335], ["O", 0.2788, 0.1379, 0.9588], ["Be", 0.3264, 0.3289, 0.654], ["O", 0.0373, 0.9654, 0.7953], ["O", 0.3512, 0.1966, 0.6444], ["Be", 0.1026, 0.126, 0.656], ["O", 0.5664, 0.0024, 0.8539], ["O", 0.6536, 0.447, 0.7758], ["Be", 0.2072, 0.9077, 0.8896], ["Be", 0.7477, 0.3919, 0.8995], ["Be", 0.2724, 0.8168, 0.8209], ["O", 0.0822, 0.1815, 0.8639], ["O", 0.86, 0.8174, 0.9198], ["Be", 0.1639, 0.448, 0.8001], ["Be", 0.2177, 0.2364, 0.7075], ["Be", 0.7014, 0.0577, 0.8345], ["La", 0.5457, 0.544, 0.8114], ["O", 0.9669, 0.9798, 0.7345], ["Be", 0.2959, 0.4522, 0.7164], ["O", 0.3085, 0.6047, 0.7158], ["La", 0.2699, 0.4301, 0.8698], ["Be", 0.009, 0.3117, 0.7172], ["Be", 0.8993, 0.0466, 0.8664], ["O", 0.2397, 0.3936, 0.9624], ["La", 0.5227, 0.8359, 0.6758], ["O", 0.8772, 0.3801, 0.9144], ["O", 0.155, 0.7051, 0.74], ["Be", 0.3889, 0.6153, 0.7441], ["O", 0.3487, 0.2741, 0.8805], ["O", 0.2898, 0.1896, 0.7318], ["Be", 0.6065, 0.7928, 0.7638], ["O", 0.8037, 0.4443, 0.8669], ["O", 0.6672, 0.0946, 0.6856], ["O", 0.4783, 0.1743, 0.6921], ["Be", 0.9075, 0.5569, 0.6568], ["O", 0.9834, 0.8299, 0.6892], ["Be", 0.2, 0.8047, 0.7666], ["Be", 0.0399, 0.5518, 0.7517], ["Be", 0.8746, 0.4128, 0.7049], ["Be", 0.0058, 0.8184, 0.6553], ["Be", 0.9469, 0.3655, 0.7965], ["Be", 0.3871, 0.0461, 0.7834], ["Be", 0.8214, 0.1362, 0.6949], ["Be", 0.4844, 0.2095, 0.6592], ["O", 0.667, 0.3741, 0.9609], ["La", 0.0281, 0.8519, 0.8379], ["O", 0.2817, 0.9603, 0.7597], ["O", 0.4578, 0.4759, 0.6428], ["O", 0.3841, 0.2898, 0.7932], ["O", 0.1048, 0.0845, 0.9119], ["Be", 0.1276, 0.063, 0.9455], ["O", 0.8509, 0.0009, 0.6882], ["Be", 0.6196, 0.1872, 0.7004]]}, "structure_after_r2scan": {"lattice_angstrom": [[9.567, 5.524, 0.0], [-9.567, 5.524, 0.0], [0.0, 0.0, 46.486]], "sites_fractional": [["Ga", 0.9953, 0.4961, 0.6023], ["Ga", 0.1633, 0.8333, 0.6036], ["Ga", 0.9965, 0.9975, 0.6009], ["Ga", 0.1653, 0.327, 0.6039], ["Ga", 0.3283, 0.6688, 0.6047], ["Ga", 0.3347, 0.1678, 0.6044], ["Ga", 0.4967, 0.5002, 0.604], ["Ga", 0.668, 0.8353, 0.6032], ["Ga", 0.4994, 0.9958, 0.6025], ["Ga", 0.6596, 0.3244, 0.6047], ["Ga", 0.8341, 0.6637, 0.6036], ["Ga", 0.8299, 0.1664, 0.6007], ["N", 0.1608, 0.6656, 0.5899], ["N", 0.3318, 0.9994, 0.5906], ["N", 0.167, 0.1625, 0.5892], ["N", 0.3283, 0.5002, 0.5909], ["N", 0.4986, 0.8285, 0.5894], ["N", 0.4992, 0.3345, 0.5901], ["N", 0.6668, 0.6655, 0.5911], ["N", 0.8328, 0.001, 0.5884], ["N", 0.6629, 0.1645, 0.588], ["N", 0.8258, 0.4931, 0.59], ["N", 0.9977, 0.8316, 0.5891], ["N", 0.0025, 0.3325, 0.5896], ["Ga", 0.1663, 0.6667, 0.5479], ["Ga", 0.3332, 0.0003, 0.5482], ["Ga", 0.1675, 0.1665, 0.5475], ["Ga", 0.3325, 0.5004, 0.5484], ["Ga", 0.4998, 0.8325, 0.5477], ["Ga", 0.5004, 0.3336, 0.5481], ["Ga", 0.6666, 0.6663, 0.5483], ["Ga", 0.833, 0.0, 0.5469], ["Ga", 0.6658, 0.1669, 0.547], ["Ga", 0.8314, 0.4985, 0.548], ["Ga", 1.0, 0.8328, 0.5473], ["Ga", 0.0012, 0.3336, 0.5475], ["N", 0.0, 0.5, 0.5339], ["N", 0.1667, 0.8333, 0.5339], ["N", 0.0, 0.0, 0.5339], ["N", 0.1667, 0.3333, 0.5339], ["N", 0.3333, 0.6667, 0.5339], ["N", 0.3333, 0.1667, 0.5339], ["N", 0.5, 0.5, 0.5339], ["N", 0.6667, 0.8333, 0.5339], ["N", 0.5, 0.0, 0.5339], ["N", 0.6667, 0.3333, 0.5339], ["N", 0.8333, 0.6667, 0.5339], ["N", 0.8333, 0.1667, 0.5339], ["Ga", 0.0, 0.5, 0.4918], ["Ga", 0.1667, 0.8333, 0.4918], ["Ga", 0.0, 0.0, 0.4918], ["Ga", 0.1667, 0.3333, 0.4918], ["Ga", 0.3333, 0.6667, 0.4918], ["Ga", 0.3333, 0.1667, 0.4918], ["Ga", 0.5, 0.5, 0.4918], ["Ga", 0.6667, 0.8333, 0.4918], ["Ga", 0.5, 0.0, 0.4918], ["Ga", 0.6667, 0.3333, 0.4918], ["Ga", 0.8333, 0.6667, 0.4918], ["Ga", 0.8333, 0.1667, 0.4918], ["N", 0.1667, 0.6667, 0.4781], ["N", 0.3333, 1.0, 0.4781], ["N", 0.1667, 0.1667, 0.4781], ["N", 0.3333, 0.5, 0.4781], ["N", 0.5, 0.8333, 0.4781], ["N", 0.5, 0.3333, 0.4781], ["N", 0.6667, 0.6667, 0.4781], ["N", 0.8333, 1.0, 0.4781], ["N", 0.6667, 0.1667, 0.4781], ["N", 0.8333, 0.5, 0.4781], ["N", 0.0, 0.8333, 0.4781], ["N", 1.0, 0.3333, 0.4781], ["Ga", 0.1667, 0.6667, 0.436], ["Ga", 0.3333, 1.0, 0.436], ["Ga", 0.1667, 0.1667, 0.436], ["Ga", 0.3333, 0.5, 0.436], ["Ga", 0.5, 0.8333, 0.436], ["Ga", 0.5, 0.3333, 0.436], ["Ga", 0.6667, 0.6667, 0.436], ["Ga", 0.8333, 1.0, 0.436], ["Ga", 0.6667, 0.1667, 0.436], ["Ga", 0.8333, 0.5, 0.436], ["Ga", 0.0, 0.8333, 0.436], ["Ga", 1.0, 0.3333, 0.436], ["N", 0.0, 0.5, 0.4222], ["N", 0.1667, 0.8333, 0.4222], ["N", 0.0, 0.0, 0.4222], ["N", 0.1667, 0.3333, 0.4222], ["N", 0.3333, 0.6667, 0.4222], ["N", 0.3333, 0.1667, 0.4222], ["N", 0.5, 0.5, 0.4222], ["N", 0.6667, 0.8333, 0.4222], ["N", 0.5, 0.0, 0.4222], ["N", 0.6667, 0.3333, 0.4222], ["N", 0.8333, 0.6667, 0.4222], ["N", 0.8333, 0.1667, 0.4222], ["Ga", 0.0, 0.5, 0.3801], ["Ga", 0.1667, 0.8333, 0.3801], ["Ga", 0.0, 0.0, 0.3801], ["Ga", 0.1667, 0.3333, 0.3801], ["Ga", 0.3333, 0.6667, 0.3801], ["Ga", 0.3333, 0.1667, 0.3801], ["Ga", 0.5, 0.5, 0.3801], ["Ga", 0.6667, 0.8333, 0.3801], ["Ga", 0.5, 0.0, 0.3801], ["Ga", 0.6667, 0.3333, 0.3801], ["Ga", 0.8333, 0.6667, 0.3801], ["Ga", 0.8333, 0.1667, 0.3801], ["N", 0.1667, 0.6667, 0.3663], ["N", 0.3333, 1.0, 0.3663], ["N", 0.1667, 0.1667, 0.3663], ["N", 0.3333, 0.5, 0.3663], ["N", 0.5, 0.8333, 0.3663], ["N", 0.5, 0.3333, 0.3663], ["N", 0.6667, 0.6667, 0.3663], ["N", 0.8333, 1.0, 0.3663], ["N", 0.6667, 0.1667, 0.3663], ["N", 0.8333, 0.5, 0.3663], ["N", 0.0, 0.8333, 0.3663], ["N", 1.0, 0.3333, 0.3663], ["H", 0.3333, 1.0, 0.3444], ["H", 0.1667, 0.1667, 0.3444], ["H", 0.3333, 0.5, 0.3444], ["H", 0.5, 0.8333, 0.3444], ["H", 0.6667, 0.6667, 0.3444], ["H", 0.6667, 0.1667, 0.3444], ["H", 0.8333, 0.5, 0.3444], ["H", 0.0, 0.8333, 0.3444], ["H", 1.0, 0.3333, 0.3444], ["Ga", 0.0044, 0.501, 0.0015], ["Ga", 0.1725, 0.8342, 0.9986], ["Ga", 0.9994, 0.9992, 0.0017], ["Ga", 0.1748, 0.3416, 0.0006], ["Ga", 0.3462, 0.6709, 0.9988], ["Ga", 0.3235, 0.1614, 0.9991], ["Ga", 0.5054, 0.5015, 0.0014], ["Ga", 0.6703, 0.8365, 0.0012], ["Ga", 0.4993, 0.0029, 0.9977], ["Ga", 0.6666, 0.3366, 0.9995], ["Ga", 0.8341, 0.6671, 0.0035], ["Ga", 0.8356, 0.1724, 0.999], ["N", 0.1756, 0.6687, 0.0127], ["N", 0.3341, 0.0017, 0.0131], ["N", 0.1645, 0.1691, 0.014], ["N", 0.3413, 0.5057, 0.015], ["N", 0.5048, 0.8409, 0.0135], ["N", 0.494, 0.3283, 0.0134], ["N", 0.6678, 0.6692, 0.0155], ["N", 0.8353, 0.0058, 0.0139], ["N", 0.666, 0.1686, 0.0126], ["N", 0.8357, 0.5001, 0.0148], ["N", 0.0058, 0.8333, 0.0143], ["N", 0.0043, 0.3341, 0.0139], ["Ga", 0.1687, 0.6675, 0.0552], ["Ga", 0.3338, 0.0004, 0.0552], ["Ga", 0.167, 0.1676, 0.0558], ["Ga", 0.3345, 0.5013, 0.0562], ["Ga", 0.5003, 0.8346, 0.0554], ["Ga", 0.4988, 0.3321, 0.0554], ["Ga", 0.6661, 0.6669, 0.0567], ["Ga", 0.8335, 0.0014, 0.0558], ["Ga", 0.666, 0.1664, 0.0549], ["Ga", 0.8333, 0.4993, 0.0563], ["Ga", 0.0017, 0.8334, 0.0561], ["Ga", 0.0005, 0.3328, 0.0557], ["N", 0.0, 0.5, 0.0696], ["N", 0.1667, 0.8333, 0.0696], ["N", 0.0, 0.0, 0.0696], ["N", 0.1667, 0.3333, 0.0696], ["N", 0.3333, 0.6667, 0.0696], ["N", 0.3333, 0.1667, 0.0696], ["N", 0.5, 0.5, 0.0696], ["N", 0.6667, 0.8333, 0.0696], ["N", 0.5, 0.0, 0.0696], ["N", 0.6667, 0.3333, 0.0696], ["N", 0.8333, 0.6667, 0.0696], ["N", 0.8333, 0.1667, 0.0696], ["Ga", 0.0, 0.5, 0.1117], ["Ga", 0.1667, 0.8333, 0.1117], ["Ga", 0.0, 0.0, 0.1117], ["Ga", 0.1667, 0.3333, 0.1117], ["Ga", 0.3333, 0.6667, 0.1117], ["Ga", 0.3333, 0.1667, 0.1117], ["Ga", 0.5, 0.5, 0.1117], ["Ga", 0.6667, 0.8333, 0.1117], ["Ga", 0.5, 0.0, 0.1117], ["Ga", 0.6667, 0.3333, 0.1117], ["Ga", 0.8333, 0.6667, 0.1117], ["Ga", 0.8333, 0.1667, 0.1117], ["N", 0.1667, 0.6667, 0.1255], ["N", 0.3333, 1.0, 0.1255], ["N", 0.1667, 0.1667, 0.1255], ["N", 0.3333, 0.5, 0.1255], ["N", 0.5, 0.8333, 0.1255], ["N", 0.5, 0.3333, 0.1255], ["N", 0.6667, 0.6667, 0.1255], ["N", 0.8333, 1.0, 0.1255], ["N", 0.6667, 0.1667, 0.1255], ["N", 0.8333, 0.5, 0.1255], ["N", 0.0, 0.8333, 0.1255], ["N", 1.0, 0.3333, 0.1255], ["Ga", 0.1667, 0.6667, 0.1676], ["Ga", 0.3333, 1.0, 0.1676], ["Ga", 0.1667, 0.1667, 0.1676], ["Ga", 0.3333, 0.5, 0.1676], ["Ga", 0.5, 0.8333, 0.1676], ["Ga", 0.5, 0.3333, 0.1676], ["Ga", 0.6667, 0.6667, 0.1676], ["Ga", 0.8333, 1.0, 0.1676], ["Ga", 0.6667, 0.1667, 0.1676], ["Ga", 0.8333, 0.5, 0.1676], ["Ga", 0.0, 0.8333, 0.1676], ["Ga", 1.0, 0.3333, 0.1676], ["N", 0.0, 0.5, 0.1814], ["N", 0.1667, 0.8333, 0.1814], ["N", 0.0, 0.0, 0.1814], ["N", 0.1667, 0.3333, 0.1814], ["N", 0.3333, 0.6667, 0.1814], ["N", 0.3333, 0.1667, 0.1814], ["N", 0.5, 0.5, 0.1814], ["N", 0.6667, 0.8333, 0.1814], ["N", 0.5, 0.0, 0.1814], ["N", 0.6667, 0.3333, 0.1814], ["N", 0.8333, 0.6667, 0.1814], ["N", 0.8333, 0.1667, 0.1814], ["Ga", 0.0, 0.5, 0.2235], ["Ga", 0.1667, 0.8333, 0.2235], ["Ga", 0.0, 0.0, 0.2235], ["Ga", 0.1667, 0.3333, 0.2235], ["Ga", 0.3333, 0.6667, 0.2235], ["Ga", 0.3333, 0.1667, 0.2235], ["Ga", 0.5, 0.5, 0.2235], ["Ga", 0.6667, 0.8333, 0.2235], ["Ga", 0.5, 0.0, 0.2235], ["Ga", 0.6667, 0.3333, 0.2235], ["Ga", 0.8333, 0.6667, 0.2235], ["Ga", 0.8333, 0.1667, 0.2235], ["N", 0.1667, 0.6667, 0.2373], ["N", 0.3333, 1.0, 0.2373], ["N", 0.1667, 0.1667, 0.2373], ["N", 0.3333, 0.5, 0.2373], ["N", 0.5, 0.8333, 0.2373], ["N", 0.5, 0.3333, 0.2373], ["N", 0.6667, 0.6667, 0.2373], ["N", 0.8333, 1.0, 0.2373], ["N", 0.6667, 0.1667, 0.2373], ["N", 0.8333, 0.5, 0.2373], ["N", 0.0, 0.8333, 0.2373], ["N", 1.0, 0.3333, 0.2373], ["H", 0.3333, 1.0, 0.2592], ["H", 0.1667, 0.1667, 0.2592], ["H", 0.3333, 0.5, 0.2592], ["H", 0.5, 0.8333, 0.2592], ["H", 0.6667, 0.6667, 0.2592], ["H", 0.6667, 0.1667, 0.2592], ["H", 0.8333, 0.5, 0.2592], ["H", 0.0, 0.8333, 0.2592], ["H", 1.0, 0.3333, 0.2592], ["La", 0.1542, 0.1732, 0.7741], ["O", 0.8007, 0.3021, 0.7762], ["O", 0.4043, 0.7953, 0.8192], ["La", 0.2453, 0.9896, 0.7096], ["Be", 0.0216, 0.5941, 0.7962], ["Be", 0.8225, 0.2794, 0.7422], ["O", 0.9288, 0.306, 0.6868], ["O", 0.8428, 0.0998, 0.8418], ["O", 0.882, 0.6734, 0.6423], ["O", 0.3263, 0.9247, 0.9077], ["O", 0.9974, 0.4918, 0.9623], ["O", 0.6964, 0.8626, 0.642], ["Be", 0.0111, 0.4126, 0.8961], ["Be", 0.737, 0.476, 0.8394], ["O", 0.4117, 0.6743, 0.961], ["Be", 0.331, 0.9171, 0.9421], ["Be", 0.6548, 0.1707, 0.785], ["O", 0.8114, 0.6688, 0.964], ["La", 0.8659, 0.7785, 0.7657], ["O", 0.1481, 0.3232, 0.7225], ["O", 0.9847, 0.9868, 0.6419], ["La", 0.5228, 0.3737, 0.7323], ["Be", 0.185, 0.133, 0.8803], ["O", 0.2063, 0.7704, 0.8515], ["Be", 0.9788, 0.9794, 0.7002], ["La", 0.4153, 0.7835, 0.8762], ["O", 0.3222, 0.7108, 0.6429], ["O", 0.5645, 0.8292, 0.9133], ["O", 0.1518, 0.8346, 0.6443], ["Be", 0.3778, 0.6892, 0.7964], ["O", 0.0795, 0.3284, 0.9122], ["O", 0.4394, 0.7397, 0.7656], ["O", 0.0824, 0.5018, 0.7804], ["O", 0.9159, 0.4736, 0.8187], ["O", 0.7641, 0.629, 0.8365], ["Be", 0.7854, 0.4471, 0.776], ["Be", 0.203, 0.3977, 0.9322], ["O", 0.4796, 0.9922, 0.9574], ["O", 0.6938, 0.8435, 0.9616], ["O", 0.9646, 0.472, 0.6418], ["O", 0.0517, 0.7645, 0.8892], ["O", 0.3674, 0.9928, 0.8148], ["Be", 0.9037, 0.4237, 0.8504], ["Be", 0.6619, 0.1403, 0.6512], ["Be", 0.236, 0.6991, 0.7144], ["O", 0.9203, 0.584, 0.7691], ["La", 0.4593, 0.1617, 0.8576], ["Be", 0.5511, 0.7829, 0.9454], ["O", 0.1256, 0.1094, 0.6877], ["O", 0.5663, 0.6604, 0.6889], ["La", 0.9828, 0.6584, 0.9335], ["La", 0.6765, 0.0865, 0.922], ["O", 0.7001, 0.5073, 0.9157], ["Be", 0.1179, 0.6815, 0.8763], ["O", 0.5947, 0.3517, 0.8265], ["O", 0.5256, 0.1784, 0.7756], ["O", 0.4145, 0.5029, 0.7422], ["O", 0.3518, 0.4823, 0.9179], ["O", 0.4858, 0.6143, 0.8595], ["Be", 0.4736, 0.5257, 0.6739], ["Be", 0.5287, 0.3051, 0.7939], ["O", 0.1409, 0.5772, 0.8928], ["O", 0.8204, 0.1847, 0.6397], ["Be", 0.3929, 0.5274, 0.9513], ["O", 0.6313, 0.2745, 0.6443], ["Be", 0.8279, 0.9977, 0.7281], ["O", 0.0416, 0.304, 0.8095], ["O", 0.8923, 0.5518, 0.6894], ["O", 0.8462, 0.1529, 0.7306], ["Be", 0.832, 0.8324, 0.9522], ["Be", 0.898, 0.3558, 0.947], ["O", 0.7207, 0.3099, 0.7207], ["Be", 0.2438, 0.7772, 0.6576], ["O", 0.6674, 0.7502, 0.7858], ["O", 0.2073, 0.0143, 0.8673], ["La", 0.4486, 0.2972, 0.9292], ["O", 0.1665, 0.2813, 0.643], ["O", 0.5242, 0.005, 0.6411], ["O", 0.9692, 0.4249, 0.7315], ["O", 0.8672, 0.0641, 0.9001], ["O", 0.8306, 0.2057, 0.9597], ["Be", 0.8732, 0.6762, 0.6996], ["O", 0.1432, 0.7524, 0.7977], ["Be", 0.4933, 0.9588, 0.8196], ["Be", 0.6821, 0.5218, 0.9515], ["Be", 0.9854, 0.2403, 0.8421], ["O", 0.7575, 0.6537, 0.721], ["La", 0.6964, 0.677, 0.8851], ["Be", 0.6662, 0.7187, 0.7141], ["O", 0.5235, 0.5065, 0.9605], ["O", 0.6383, 0.052, 0.8035], ["O", 0.3517, 0.3878, 0.6891], ["Be", 0.9223, 0.3255, 0.6546], ["Be", 0.9251, 0.9495, 0.903], ["O", 0.285, 0.8107, 0.69], ["O", 0.99, 0.3624, 0.862], ["O", 0.9847, 0.9689, 0.9626], ["O", 0.3117, 0.5343, 0.8068], ["Be", 0.8362, 0.9533, 0.6563], ["O", 0.8911, 0.9014, 0.8685], ["Be", 0.0241, 0.1763, 0.9026], ["O", 0.1881, 0.8298, 0.9586], ["O", 0.593, 0.2343, 0.9008], ["O", 0.6802, 0.8483, 0.7332], ["O", 0.273, 0.1328, 0.9593], ["Be", 0.3258, 0.3321, 0.6539], ["O", 0.0275, 0.9606, 0.7957], ["O", 0.3506, 0.1995, 0.6445], ["Be", 0.1002, 0.1311, 0.6561], ["O", 0.5646, 0.0049, 0.8538], ["O", 0.6481, 0.4489, 0.7759], ["Be", 0.2006, 0.9045, 0.8892], ["Be", 0.7385, 0.3889, 0.8997], ["Be", 0.2691, 0.8188, 0.8207], ["O", 0.0758, 0.1803, 0.8649], ["O", 0.8534, 0.8148, 0.92], ["Be", 0.1613, 0.451, 0.7994], ["Be", 0.2147, 0.2412, 0.7077], ["Be", 0.6982, 0.0577, 0.834], ["La", 0.5361, 0.5439, 0.8113], ["O", 0.9634, 0.9819, 0.7346], ["Be", 0.2965, 0.4589, 0.716], ["O", 0.3029, 0.6081, 0.7153], ["La", 0.2601, 0.4269, 0.871], ["Be", 0.0136, 0.3239, 0.7164], ["Be", 0.8953, 0.0449, 0.8662], ["O", 0.234, 0.3885, 0.9631], ["La", 0.5223, 0.8422, 0.6757], ["O", 0.8709, 0.3812, 0.9147], ["O", 0.1508, 0.7085, 0.7398], ["Be", 0.3859, 0.6235, 0.7433], ["O", 0.3413, 0.2705, 0.8815], ["O", 0.287, 0.1958, 0.732], ["Be", 0.6002, 0.7977, 0.7632], ["O", 0.7921, 0.4388, 0.8669], ["O", 0.6664, 0.1004, 0.6858], ["O", 0.4779, 0.1804, 0.6923], ["Be", 0.907, 0.5589, 0.6567], ["O", 0.9811, 0.8335, 0.6892], ["Be", 0.1948, 0.8078, 0.7664], ["Be", 0.0368, 0.5556, 0.7516], ["Be", 0.8722, 0.4178, 0.7051], ["Be", 0.0046, 0.8188, 0.6556], ["Be", 0.9442, 0.3688, 0.7967], ["Be", 0.3823, 0.0491, 0.7833], ["Be", 0.8201, 0.1406, 0.6953], ["Be", 0.4845, 0.214, 0.6592], ["O", 0.6615, 0.3721, 0.9613], ["La", 0.0199, 0.8461, 0.8377], ["O", 0.2752, 0.964, 0.7598], ["O", 0.4578, 0.4778, 0.6427], ["O", 0.3762, 0.2887, 0.7935], ["O", 0.0977, 0.0819, 0.9124], ["Be", 0.1214, 0.0592, 0.9458], ["O", 0.8486, 0.0047, 0.6883], ["Be", 0.6191, 0.1932, 0.7005]]}, "definitions": "The barrier for holes is the channel's valence edge less the insulator's, and that for electrons is the insulator's conduction edge less the channel's. By our own rule, the glass's valence edge passes over one filled level for every 20 anions, which in oxides usually puts it 0.2 to 0.7 eV under the highest, and with nitrogen can put it further. Its conduction edge passes over up to as many empty levels that are spread over fewer than ten atoms.", "run_times": ["r²SCAN and HSE06 on the channel's crystal (4 atoms): 11 s on 16 vCPUs (Intel Xeon).", "melt, quench and vibrations of the glass with PET-MAD, 6 runs (126 atoms): 3,064 to 4,142 s each on 4 vCPUs (AMD EPYC).", "r²SCAN relaxation of the glass in the DFT code, 6 runs (126 atoms): 111 to 193 s each on 16 vCPUs (AMD EPYC, Intel Xeon).", "levels of the glass in the DFT code, once with HSE06 and twice with dielectric-dependent PBE0, 6 runs (126 atoms): 184 to 277 s each on 16 vCPUs (AMD EPYC, Intel Xeon).", "melt and quench of the insulator on the channel with PET-MAD, 10 runs (324 atoms): 1,222 to 2,664 s each on 16 vCPUs (AMD EPYC, Intel Xeon).", "r²SCAN relaxation of the stack in the DFT code, 10 runs (414 atoms): 381 to 1,903 s each on 16 vCPUs (Intel Xeon)."]}